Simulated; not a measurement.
{"material": "In(101) on GaPO₄(01−12) (berlinite structure)", "family": "metal films on oxides and halides", "design": {"metal": "In(101)", "substrate": "GaPO4(01-12)"}, "interface": "In(101) on GaPO₄(01−12) (berlinite structure)", "metal_structure": "body-centred tetragonal", "model": "A clean film on a clean face, at 0 K. It is strained to a common cell with at least six of its atoms to a layer, and never to a smaller one or a multiple of that, even where the two lattices match, so it usually meets the face at many different sites. The work of adhesion is the work to part them, or twice the metal's surface energy if that is less. The contact angle follows from it by the Young–Dupré equation.", "method": "r²SCAN+rVV10 with PAW at 450 eV, in the DFT code. The learned potential PET-MAD searched for the face's reconstruction and the film's placing, and DFT relaxed the lowest that it found, with the ceramic's lower half held and the film's outer layers rigid. There is no dipole correction. Each material's crystal and surface energy, and an insulator's band edges, were calculated once beforehand, and aren't among this design's timed runs.", "check_against_measurements": {"summary": "The work of adhesion was compared with published wetting, mostly read at second hand (Harding 1970, Ogino 1973, Li 1992, Gladkikh 2015, and others). Nearly all is of liquid drops, whose works were divided by 0.78, the median ratio of the liquids' measured tensions to the calculated surface energies. On 46 pairs, changes were 0.73 J/m² off, against 0.84 for predicting none, but changes of substrate alone were no better than predicting none, and Fe, Co and Ni on silica came out about 1 J/m² too low. So the least change is supported only for a change of metal. A single contact angle, fitted to all pairs, does better, at 0.60. Pairs that reacted in the laboratory were left out, though some are allowed here, such as Ti on MgO. The angle was not scored, and the height and the barrier are unchecked. Three pairs that were found later, on Y₂O₃ and BaTiO₃, were missed by 0.4 to 0.6 J/m², and leave those figures nearly as they are. Only 16 of the listed crystals were compared, so the rest are unchecked, as are films of Sb, Bi and compounds.", "properties": {"work of adhesion": {"bar": "missed, with an error in a change of 0.73 J/m² where at most 0.45 was allowed, and 73% of signs right where 80% were needed", "least_change_taken_as_resolved": "0.8 J/m²"}}, "failed": {"a work of adhesion's change between two substrates": "an error in a change of 0.68 J/m², against a bar of 0.45 and 0.60 for predicting no change"}}, "known_limit": "The work to part is the strained film's, while the metal's surface energy is the unstrained one. The contact angle, the cap on the work of adhesion and any interface energy therefore mix the two, and may be biased where the strain changes the film's area by over 5%, as it does in this cell. The size of that bias wasn't calculated.", "caution": "Some of these results are doubtful; see the notes after them.", "work_of_adhesion_J_per_m2": 0.46, "work_to_part_J_per_m2": 0.46, "work_to_part_before_sides_relax_J_per_m2": 0.91, "work_to_part_by_PET_MAD_J_per_m2": 0.37, "given_back_as_sides_relax_J_per_m2": {"film": 0.08, "ceramic": 0.37}, "contact_angle_degrees": 96, "metal_surface_energy_J_per_m2": 0.52, "ceramic_surface_energy_mean_of_both_faces_J_per_m2": 1.03, "first_layer_above_highest_ceramic_atom_angstrom": 2.59, "first_layer_to_nearest_ceramic_atom": {"In–O": {"least_angstrom": 2.2, "mean_angstrom": 3.46, "film_atoms": 15, "film_atoms_near_the_least": 3, "near_means_within_angstrom": 0.35}, "In–Ga": {"least_angstrom": 2.61, "mean_angstrom": 4.3, "film_atoms": 15, "film_atoms_near_the_least": 1, "near_means_within_angstrom": 0.35}, "In–P": {"least_angstrom": 3.42, "mean_angstrom": 4.33, "film_atoms": 15, "film_atoms_near_the_least": 3, "near_means_within_angstrom": 0.35}}, "in_the_top_angstrom_of_a_cell_of_the_bare_face": "5 O", "area_angstrom2": 134.3, "film_principal_strains": [-0.0061, -0.0519], "angle_as_laid_between_film_shortest_in_plane_bond_and_face_shortest_repeat_degrees": 59.8, "k_mesh": [3, 2, 1], "electron_barrier_with_HSE06_edges_eV": 1.86, "ceramic_HSE06_gap_on_its_mesh_eV": 6.73, "barrier_range_over_the_middle_atoms_eV": 0.65, "barrier_definition": "The bulk's HSE06 conduction edge, lined up on the electrostatic potential at the slab's middle atoms, less the slab's r²SCAN+rVV10 Fermi level. The range is the span of those atoms' line-ups. That span is between single sites of a thin, relaxed slab, and isn't the mean's error. In 173 test designs the innermost atoms alone moved the mean by at most about 0.25 eV.", "bulk_HSE06_and_r2SCAN_edges_seconds_on_16_CPUs": 39, "crystals": ["GaPO₄ is indexed in P3121, with a = 4.845 Å, c = 11.027 Å, as DFT relaxed it. It started from the Crystallography Open Database's entry 1518035, which PET-MAD relaxed first."], "structure_relaxed_by_PET_MAD": {"cell_angstrom": [[-9.69, 0.0, 0.0], [-4.845, -13.857, 0.0], [0.0, 0.0, 31.289]], "elements": ["O", "O", "O", "O", "O", "O", "O", "O", "Ga", "Ga", "P", "P", "O", "O", "O", "O", "Ga", "Ga", "P", "P", "O", "O", "O", "O", "P", "P", "Ga", "Ga", "O", "O", "O", "O", "O", "O", "O", "O", "O", "O", "O", "O", "O", "O", "O", "O", "Ga", "Ga", "P", "P", "O", "O", "O", "O", "Ga", "Ga", "P", "P", "O", "O", "O", "O", "P", "P", "Ga", "Ga", "O", "O", "O", "O", "O", "O", "O", "O", "O", "O", "O", "O", "O", "O", "O", "O", "Ga", "Ga", "P", "P", "O", "O", "O", "O", "Ga", "Ga", "P", "P", "O", "O", "O", "O", "P", "P", "Ga", "Ga", "O", "O", "O", "O", "O", "O", "O", "O", "In", "In", "In", "In", "In", "In", "In", "In", "In", "In", "In", "In", "In", "In", "In", "In", "In", "In", "In", "In", "In", "In", "In", "In", "In", "In", "In", "In", "In", "In", "In", "In", "In", "In", "In", "In", "In", "In", "In", "In", "In", "In", "In", "In", "In", "In", "In", "In", "In", "In", "In", "In", "In", "In", "In", "In", "In", "In", "In", "In"], "positions_angstrom": [[-6.267, -1.222, 5.5], [-1.422, -1.222, 5.5], [-7.199, -8.478, 5.709], [-12.044, -8.478, 5.709], [-6.339, -6.122, 6.13], [-11.184, -6.122, 6.13], [-8.979, -12.791, 6.092], [-13.824, -12.791, 6.092], [-6.093, -9.765, 6.609], [-10.938, -9.765, 6.609], [-7.11, -2.23, 6.325], [-2.265, -2.23, 6.325], [-7.501, -3.582, 5.687], [-2.656, -3.582, 5.687], [-6.986, -11.351, 6.592], [-11.831, -11.351, 6.592], [-4.95, -0.488, 6.599], [-9.795, -0.488, 6.599], [-6.881, -7.408, 6.788], [-11.726, -7.408, 6.788], [-6.114, -2.76, 7.419], [-1.269, -2.76, 7.419], [-9.23, -10.346, 6.568], [-4.385, -10.346, 6.568], [-8.465, -11.621, 6.932], [-13.31, -11.621, 6.932], [-6.434, -4.553, 7.031], [-11.279, -4.553, 7.031], [-8.344, -1.556, 6.93], [-3.499, -1.556, 6.93], [-5.805, -8.182, 7.597], [-10.65, -8.182, 7.597], [-8.067, -6.995, 7.692], [-3.222, -6.995, 7.692], [-6.002, -0.012, 8.04], [-1.157, -0.012, 8.04], [-8.584, -11.942, 8.437], [-13.429, -11.942, 8.437], [-5.961, -5.197, 8.71], [-10.806, -5.197, 8.71], [-9.041, -3.606, 9.437], [-4.196, -3.606, 9.437], [-6.501, -10.238, 9.442], [-11.346, -10.238, 9.442], [-8.364, -7.384, 9.5], [-3.519, -7.384, 9.5], [-5.938, -0.452, 9.506], [-1.093, -0.452, 9.506], [-6.674, -1.775, 9.761], [-1.829, -1.775, 9.761], [-9.314, -8.895, 9.894], [-4.469, -8.895, 9.894], [-7.497, -11.7, 9.899], [-12.342, -11.7, 9.899], [-5.082, -4.771, 9.899], [-9.927, -4.771, 9.899], [-9.314, -0.648, 9.904], [-4.469, -0.648, 9.904], [-6.7, -7.788, 10.179], [-11.545, -7.786, 10.176], [-5.925, -9.09, 10.305], [-10.771, -9.087, 10.304], [-8.365, -2.149, 10.308], [-3.511, -2.159, 10.329], [-6.53, -13.172, 10.363], [-11.364, -13.174, 10.405], [-9.005, -5.913, 10.321], [-4.164, -5.916, 10.328], [-5.984, -4.449, 11.12], [-10.809, -4.419, 11.115], [-8.479, -11.434, 11.461], [-13.328, -11.313, 11.4], [-5.967, -9.526, 11.816], [-10.815, -9.514, 11.818], [-8.199, -2.434, 12.165], [-3.36, -2.763, 12.058], [-5.848, -1.481, 12.241], [-1.716, -1.163, 13.069], [-8.598, -7.695, 12.125], [-3.779, -7.719, 12.116], [-5.947, -5.019, 12.851], [-10.844, -4.959, 12.853], [-8.309, -11.842, 12.938], [-13.226, -11.896, 12.825], [-9.103, -13.114, 13.303], [-14.042, -13.154, 12.995], [-6.906, -6.461, 13.537], [-11.716, -6.503, 13.472], [-4.525, -9.218, 12.898], [-9.418, -9.142, 12.937], [-6.969, -2.197, 13.05], [-2.636, -2.359, 13.354], [-6.867, -12.068, 13.34], [-11.748, -12.169, 13.182], [-9.139, -5.454, 13.345], [-4.286, -5.536, 13.423], [-8.397, -6.788, 13.365], [-3.516, -6.857, 13.377], [-5.906, -13.558, 14.006], [-10.802, -13.712, 13.109], [-8.875, -10.641, 13.772], [-4.0, -10.726, 13.752], [-6.528, -3.508, 13.72], [-1.765, -3.568, 13.831], [-7.153, -1.106, 14.17], [-3.658, -2.069, 14.446], [-8.988, -7.785, 14.428], [-4.025, -7.9, 14.434], [-16.506, -19.249, 17.298], [-15.361, -16.355, 17.435], [-12.348, -12.205, 17.22], [-11.006, -9.602, 17.382], [-9.349, -7.298, 16.715], [-13.01, -18.335, 17.209], [-12.286, -15.37, 16.571], [-9.776, -13.946, 17.589], [-8.468, -11.257, 17.154], [-6.635, -7.835, 17.567], [-10.02, -18.866, 17.451], [-18.267, -16.412, 16.525], [-14.972, -13.562, 16.575], [-15.171, -10.701, 17.505], [-13.425, -7.954, 16.791], [-16.68, -16.954, 20.147], [-15.048, -14.03, 19.69], [-13.433, -11.327, 20.11], [-11.781, -8.531, 20.104], [-14.962, -19.689, 20.072], [-13.465, -16.802, 20.057], [-11.878, -14.101, 20.062], [-10.217, -11.368, 20.051], [-8.537, -8.569, 20.055], [-11.812, -19.572, 20.074], [-10.203, -16.814, 20.029], [-8.396, -14.18, 20.178], [-16.722, -11.346, 20.14], [-14.903, -8.572, 20.176], [-18.199, -19.68, 20.082], [-16.689, -16.889, 23.089], [-15.074, -14.118, 23.089], [-13.459, -11.346, 23.089], [-11.844, -8.575, 23.089], [-15.074, -19.66, 23.089], [-13.459, -16.889, 23.089], [-11.844, -14.118, 23.089], [-10.229, -11.346, 23.089], [-8.614, -8.575, 23.089], [-11.844, -19.66, 23.089], [-10.229, -16.889, 23.089], [-8.614, -14.118, 23.089], [-6.999, -11.346, 23.089], [-5.384, -8.575, 23.089], [-18.304, -19.66, 23.089], [-14.917, -17.723, 25.789], [-13.302, -14.952, 25.789], [-11.687, -12.18, 25.789], [-10.072, -9.409, 25.789], [-8.457, -6.638, 25.789], [-11.687, -17.723, 25.789], [-10.072, -14.952, 25.789], [-8.457, -12.18, 25.789], [-6.842, -9.409, 25.789], [-5.227, -6.638, 25.789], [-8.457, -17.723, 25.789], [-16.532, -14.952, 25.789], [-14.917, -12.18, 25.789], [-13.302, -9.409, 25.789], [-11.687, -6.638, 25.789]]}, "structure_relaxed_by_DFT": {"cell_angstrom": [[-9.69, 0.0, 0.0], [-4.845, -13.857, 0.0], [0.0, 0.0, 31.289]], "elements": ["O", "O", "O", "O", "O", "O", "O", "O", "Ga", "Ga", "P", "P", "O", "O", "O", "O", "Ga", "Ga", "P", "P", "O", "O", "O", "O", "P", "P", "Ga", "Ga", "O", "O", "O", "O", "O", "O", "O", "O", "O", "O", "O", "O", "O", "O", "O", "O", "Ga", "Ga", "P", "P", "O", "O", "O", "O", "Ga", "Ga", "P", "P", "O", "O", "O", "O", "P", "P", "Ga", "Ga", "O", "O", "O", "O", "O", "O", "O", "O", "O", "O", "O", "O", "O", "O", "O", "O", "Ga", "Ga", "P", "P", "O", "O", "O", "O", "Ga", "Ga", "P", "P", "O", "O", "O", "O", "P", "P", "Ga", "Ga", "O", "O", "O", "O", "O", "O", "O", "O", "In", "In", "In", "In", "In", "In", "In", "In", "In", "In", "In", "In", "In", "In", "In", "In", "In", "In", "In", "In", "In", "In", "In", "In", "In", "In", "In", "In", "In", "In", "In", "In", "In", "In", "In", "In", "In", "In", "In", "In", "In", "In", "In", "In", "In", "In", "In", "In", "In", "In", "In", "In", "In", "In", "In", "In", "In", "In", "In", "In"], "positions_angstrom": [[-6.267, -1.222, 5.5], [-1.422, -1.222, 5.5], [-7.199, -8.478, 5.709], [-12.044, -8.478, 5.709], [-6.339, -6.122, 6.13], [-11.184, -6.122, 6.13], [-8.979, -12.791, 6.092], [-13.824, -12.791, 6.092], [-6.093, -9.765, 6.609], [-10.938, -9.765, 6.609], [-7.11, -2.23, 6.325], [-2.265, -2.23, 6.325], [-7.501, -3.582, 5.687], [-2.656, -3.582, 5.687], [-6.986, -11.351, 6.592], [-11.831, -11.351, 6.592], [-4.95, -0.488, 6.599], [-9.795, -0.488, 6.599], [-6.881, -7.408, 6.788], [-11.726, -7.408, 6.788], [-6.114, -2.76, 7.419], [-1.269, -2.76, 7.419], [-9.23, -10.346, 6.568], [-4.385, -10.346, 6.568], [-8.465, -11.621, 6.932], [-13.31, -11.621, 6.932], [-6.434, -4.553, 7.031], [-11.279, -4.553, 7.031], [-8.344, -1.556, 6.93], [-3.499, -1.556, 6.93], [-5.805, -8.182, 7.597], [-10.65, -8.182, 7.597], [-8.067, -6.995, 7.692], [-3.222, -6.995, 7.692], [-6.002, -0.012, 8.04], [-1.157, -0.012, 8.04], [-8.584, -11.942, 8.437], [-13.429, -11.942, 8.437], [-5.961, -5.197, 8.71], [-10.806, -5.197, 8.71], [-9.041, -3.606, 9.437], [-4.196, -3.606, 9.437], [-6.501, -10.238, 9.442], [-11.346, -10.238, 9.442], [-8.364, -7.384, 9.5], [-3.519, -7.384, 9.5], [-5.938, -0.452, 9.506], [-1.093, -0.452, 9.506], [-6.674, -1.775, 9.761], [-1.829, -1.775, 9.761], [-9.314, -8.895, 9.894], [-4.469, -8.895, 9.894], [-7.497, -11.7, 9.899], [-12.342, -11.7, 9.899], [-5.082, -4.771, 9.899], [-9.927, -4.771, 9.899], [-9.314, -0.648, 9.904], [-4.469, -0.648, 9.904], [-6.692, -7.784, 10.141], [-11.533, -7.779, 10.134], [-5.923, -9.088, 10.319], [-10.771, -9.085, 10.313], [-8.365, -2.149, 10.332], [-3.518, -2.158, 10.355], [-6.522, -13.164, 10.341], [-11.371, -13.17, 10.367], [-8.982, -5.901, 10.283], [-4.147, -5.907, 10.296], [-5.988, -4.464, 11.106], [-10.814, -4.44, 11.102], [-8.552, -11.489, 11.39], [-13.376, -11.359, 11.348], [-5.981, -9.498, 11.82], [-10.829, -9.494, 11.816], [-8.19, -2.438, 12.156], [-3.395, -2.816, 12.045], [-5.856, -1.411, 12.262], [-1.762, -1.144, 12.917], [-8.595, -7.681, 12.069], [-3.761, -7.738, 12.056], [-5.938, -5.001, 12.867], [-10.848, -4.948, 12.872], [-8.324, -11.831, 12.883], [-13.269, -11.914, 12.788], [-9.132, -13.067, 13.322], [-14.07, -13.178, 12.968], [-6.906, -6.454, 13.487], [-11.71, -6.51, 13.421], [-4.578, -9.167, 12.975], [-9.46, -9.079, 12.976], [-6.961, -2.167, 13.044], [-2.646, -2.335, 13.314], [-6.871, -12.084, 13.199], [-11.783, -12.169, 13.127], [-9.12, -5.423, 13.266], [-4.258, -5.526, 13.332], [-8.399, -6.769, 13.306], [-3.512, -6.865, 13.311], [-5.963, -13.58, 13.968], [-10.821, -13.694, 13.274], [-8.813, -10.593, 13.688], [-4.047, -10.74, 13.695], [-6.502, -3.479, 13.695], [-1.734, -3.515, 13.791], [-7.207, -1.114, 14.174], [-3.631, -2.015, 14.415], [-9.009, -7.749, 14.368], [-4.05, -7.884, 14.373], [-16.604, -19.258, 17.044], [-15.512, -16.451, 17.37], [-12.618, -12.356, 17.007], [-10.771, -10.09, 16.988], [-9.559, -7.445, 16.812], [-13.193, -18.478, 17.076], [-12.643, -15.459, 16.583], [-10.078, -14.137, 17.347], [-8.198, -11.827, 17.22], [-6.655, -7.811, 17.212], [-10.116, -19.045, 17.072], [-18.394, -16.546, 16.494], [-15.347, -13.619, 16.563], [-15.101, -10.555, 17.215], [-13.216, -8.074, 17.036], [-16.943, -16.486, 20.019], [-15.194, -13.796, 19.624], [-13.409, -11.032, 19.896], [-11.714, -8.306, 19.823], [-15.057, -19.365, 19.853], [-13.591, -16.528, 19.923], [-11.98, -13.787, 19.878], [-10.162, -10.972, 19.904], [-8.504, -8.185, 19.876], [-11.838, -19.261, 19.875], [-10.356, -16.492, 19.801], [-8.574, -13.64, 19.979], [-16.6, -10.873, 19.988], [-14.872, -8.162, 19.976], [-18.223, -19.299, 19.851], [-16.684, -16.934, 22.87], [-15.069, -14.162, 22.87], [-13.454, -11.391, 22.87], [-11.839, -8.62, 22.87], [-15.069, -19.705, 22.87], [-13.454, -16.934, 22.87], [-11.839, -14.162, 22.87], [-10.224, -11.391, 22.87], [-8.609, -8.62, 22.87], [-11.839, -19.705, 22.87], [-10.224, -16.934, 22.87], [-8.609, -14.162, 22.87], [-6.994, -11.391, 22.87], [-5.379, -8.62, 22.87], [-18.299, -19.705, 22.87], [-14.912, -17.768, 25.569], [-13.297, -14.996, 25.569], [-11.682, -12.225, 25.569], [-10.067, -9.454, 25.569], [-8.452, -6.682, 25.569], [-11.682, -17.768, 25.569], [-10.067, -14.996, 25.569], [-8.452, -12.225, 25.569], [-6.837, -9.454, 25.569], [-5.222, -6.682, 25.569], [-8.452, -17.768, 25.569], [-16.527, -14.996, 25.569], [-14.912, -12.225, 25.569], [-13.297, -9.454, 25.569], [-11.682, -6.682, 25.569]]}, "notes_on_the_results": {"warnings": ["The first layer's atoms have moved sideways against one another by 0.8 Å in rms, so that layer has turned or rearranged under the rest of the film, and the results are for that structure. In PET-MAD this placing takes 0.37 J/m² to part, against a median of 0.20 for all 16.", "Relaxed from where they part, the two sides would give 0.60 J/m². The work to part is less, since a side lies lower when it's relaxed as it was first made."]}, "run_times": ["search of a film's placings with PET-MAD (168 atoms): 285 s on 16 vCPUs (AMD EPYC).", "r²SCAN+rVV10 relaxation of a slab, 5 runs (60 to 168 atoms): 28 to 890 s each on 16 vCPUs (AMD EPYC, Intel Xeon).", "r²SCAN+rVV10 levels of a slab (168 atoms): 117 s on 16 vCPUs (AMD EPYC)."]}